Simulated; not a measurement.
{"formula": "BaB6", "space_group": "Pm-3m", "property": "the band gap as a Kohn–Sham gap plus an explicit derivative discontinuity", "method": {"name": "the GLLB-SC potential, starting from the crystal as relaxed in r²SCAN", "program": "GPAW 26.7.0", "run_in": "GLLB-SC", "in_general": "Kuisma and colleagues' potential (2010) models exact exchange, and jumps when an electron is added. It runs self-consistently on the ground state's structure, in any antiferromagnetic order, without spin–orbit coupling. Against measured gaps (Tran and Blaha's list, 2017), at measured cells, ours err by 0.35 eV without bias for 29 common s–p semiconductors. They average 0.8 eV too high for 19 wide-gap insulators, and 0.9 too low for four copper(I) compounds. GPAW gives the levels and the discontinuity, and our own scripts find the band edges. Any check in JDFTx uses pseudopotentials from an atomic solver of our own, since it can't read GPAW's files."}, "values": {"band_gap_in_GLLB-SC_in_eV": 0.19, "excess_of_the_least_direct_gap_over_the_band_gap_in_GLLB-SC_in_eV": 0}, "structure": {"cell": {"a": 4.268}, "sites": [["Ba", "1a", 0, 0, 0], ["B", "6f", 0.2058, 0.5, 0.5]], "relaxed_in": "r²SCAN", "starting_structure": "a measured one from the Crystallography Open Database"}, "notes_on_the_results": {"notes": ["Band gap in GLLB-SC, by GPAW, on the structure that r²SCAN gave: 0.19 eV, direct, at X.", "The Kohn–Sham levels lie 0.13 eV apart, and the derivative discontinuity raises the empty ones by 0.06 eV.", "Band gap in r²SCAN itself, by our DFT code in the ground state: none, or under 0.05 eV, as the valence and conduction bands touch or nearly do. Both edges are at X. The bands cross or nearly do, for instance at X."]}, "run_times": {"this_calculation": ["GPAW, GLLB-SC ground state and band-edge search (7 atoms, 256 k-points): 26 s on 16 vCPUs (Intel Xeon)."]}}